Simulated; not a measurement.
{"formula": "Pd3P2S8", "space_group": "P-3m1", "property": "the gap and the moments in a hybrid functional", "method": {"name": "a hybrid functional, starting from the crystal as relaxed in r²SCAN+rVV10", "program": "dft", "settings": {"hybrid": "r2SCANh"}, "run_in": "r²SCANh", "as_run": ["The DFT code calculated the crystal as relaxed in r²SCAN+rVV10, with no atom moved, in r²SCANh, which has 10% exact exchange at every range, with the rest of exchange and correlation from r²SCAN."], "in_general": "Bands and any moments are made self-consistent in the hybrid from the ground state's magnetic order, with atoms held and without spin–orbit coupling. The less a crystal screens, the more exact exchange it needs. In our tests against 125 nonmagnetic solids' measured gaps, HSE06 was mostly nearer where PBE0 gave under 5 eV, which averaged 0.5 too wide. PBE0 was nearer above. Beyond 6.5 eV both fell short. The DFT code gives the levels and the moments, and our own scripts find the band edges among them."}, "notes": ["The DFT code calculated the crystal as relaxed in r²SCAN+rVV10, with no atom moved, in r²SCANh, which has 10% exact exchange at every range, with the rest of exchange and correlation from r²SCAN."], "values": {"band_gap_by_r²SCANh_in_eV": 2.4}, "structure": {"cell": {"a": 6.882, "c": 7.242}, "sites": [["Pd", "3e", 0.5, 0, 0], ["P", "2d", "1/3", "2/3", 0.3333], ["S", "2d", "1/3", "2/3", 0.5972], ["S", "6i", 0.1794, 0.8206, 0.1872]], "relaxed_in": "r²SCAN+rVV10", "starting_structure": "a measured one from the Crystallography Open Database"}, "notes_on_the_results": {"notes": ["Band gap (r²SCANh): 2.40 eV, indirect, from A to K. The least direct gap is 2.56 eV, at K. r²SCAN+rVV10's own gap is 1.69 eV, and its least direct gap is 1.83 eV."]}, "run_times": {"this_calculation": ["r²SCANh single point with band energies (13 atoms, 48 k-points, bands at 1 k-point): 38 s on 16 vCPUs (Intel Xeon)."]}}